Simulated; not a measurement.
{"formula": "Mg48Si34O85(OH)62", "space_group": "Pm", "property": "the elastic constants, and the bulk, shear and Young's moduli", "method": {"name": "small strains, starting from the crystal as relaxed in r²SCAN+rVV10", "program": "our DFT code", "run_in": "r²SCAN+rVV10", "as_run": ["Our DFT code strained the relaxed crystal, in r²SCAN+rVV10."], "in_general": "The cell is strained slightly along each independent direction, its atoms are relaxed, and the elastic constants are read from the stresses, in the ground state's own method and magnetic order. The moduli are Hill's means for a dense polycrystal at 0 K. They say how a perfect crystal gives at first, and nothing of when it yields or breaks. Our DFT code, VASP or ABINIT gives the forces and stresses, and our own scripts fit the constants to them. Outside our DFT code they also relax the atoms, and they correct VASP's stress for its cutoff."}, "notes": ["Our DFT code strained the relaxed crystal, in r²SCAN+rVV10."], "caution": "Some of these results are doubtful; see the notes after them.", "values": {"bulk_modulus_in_GPa": null, "shear_modulus_in_GPa": null, "Young's_modulus_in_GPa": null}, "structure": {"cell": {"a": 7.198, "b": 9.212, "c": 43.269, "beta": 91.17}, "sites": [["Mg", "1a", 0, 0, 0], ["Mg", "1a", -0.001, 0, 0.2499], ["Mg", "1a", 0.0222, 0, 0.1248], ["Mg", "1a", 0.8214, 0, 0.6263], ["Mg", "1a", 0.829, 0, 0.5016], ["Mg", "1a", 0.8531, 0, 0.7508], ["Mg", "1a", 0.899, 0, 0.3764], ["Mg", "1a", 0.9295, 0, 0.8753], ["Mg", "1b", 0.0171, 0.5, 0.0624], ["Mg", "1b", 0.0167, 0.5, 0.1872], ["Mg", "1b", 0.8203, 0.5, 0.564], ["Mg", "1b", 0.8317, 0.5, 0.6885], ["Mg", "1b", 0.8499, 0.5, 0.439], ["Mg", "1b", 0.8858, 0.5, 0.8131], ["Mg", "1b", 0.9538, 0.5, 0.3124], ["Mg", "1b", 0.971, 0.5, 0.9376], ["Mg", "2c", -0.0093, 0.3343, 0.2501], ["Mg", "2c", 0.0024, 0.3343, 1.0004], ["Mg", "2c", 0.0166, 0.1657, 0.0627], ["Mg", "2c", 0.013, 0.1657, 0.1876], ["Mg", "2c", 0.0202, 0.3343, 0.1251], ["Mg", "2c", 0.8224, 0.3342, 0.626], ["Mg", "2c", 0.8228, 0.1658, 0.5637], ["Mg", "2c", 0.8315, 0.1657, 0.6882], ["Mg", "2c", 0.8335, 0.3342, 0.5013], ["Mg", "2c", 0.8502, 0.3343, 0.7504], ["Mg", "2c", 0.8592, 0.1658, 0.4388], ["Mg", "2c", 0.8859, 0.1663, 0.8126], ["Mg", "2c", 0.8965, 0.3343, 0.3759], ["Mg", "2c", 0.9298, 0.3355, 0.8753], ["Mg", "2c", 0.9565, 0.1657, 0.313], ["Mg", "2c", 0.9707, 0.1663, 0.9381], ["H", "1a", 0.1133, 0, 0.5455], ["H", "1a", 0.1167, 0, 0.6674], ["H", "1a", 0.1587, 0, 0.4237], ["H", "1a", 0.1617, 0, 0.7894], ["H", "1a", 0.2222, 0, 0.9146], ["H", "1a", 0.2419, 0, 0.2944], ["H", "1a", 0.2783, 0, 0.0394], ["H", "1a", 0.2849, 0, 0.1663], ["H", "1a", 0.5542, 0, 0.5856], ["H", "1a", 0.5719, 0, 0.7118], ["H", "1a", 0.5803, 0, 0.4576], ["H", "1a", 0.6356, 0, 0.8361], ["H", "1a", 0.6669, 0, 0.3311], ["H", "1a", 0.6937, 0, 0.9607], ["H", "1a", 0.7215, 0, 0.2047], ["H", "1a", 0.7302, 0, 0.0828], ["H", "1b", 0.1103, 0.5, 0.6064], ["H", "1b", 0.1267, 0.5, 0.4845], ["H", "1b", 0.1321, 0.5, 0.7283], ["H", "1b", 0.1977, 0.5, 0.8528], ["H", "1b", 0.1865, 0.5, 0.3575], ["H", "1b", 0.2583, 0.5, 0.9761], ["H", "1b", 0.2686, 0.5, 0.2308], ["H", "1b", 0.2873, 0.5, 0.1028], ["H", "1b", 0.558, 0.5, 0.6487], ["H", "1b", 0.5604, 0.5, 0.5221], ["H", "1b", 0.5961, 0.5, 0.7749], ["H", "1b", 0.6105, 0.5, 0.3938], ["H", "1b", 0.6612, 0.5, 0.8975], ["H", "1b", 0.6935, 0.5, 0.2651], ["H", "1b", 0.7193, 0.5, 0.0219], ["H", "1b", 0.7311, 0.5, 0.1438], ["H", "2c", 0.2233, 0.3279, 0.9146], ["H", "2c", 0.2305, 0.3255, 0.2939], ["H", "2c", 0.259, 0.1706, 0.9784], ["H", "2c", 0.2796, 0.3268, 0.0418], ["H", "2c", 0.2675, 0.1778, 0.23], ["H", "2c", 0.2835, 0.3242, 0.1672], ["H", "2c", 0.287, 0.1745, 0.1046], ["H", "2c", 0.5619, 0.1768, 0.5213], ["H", "2c", 0.5547, 0.3247, 0.5839], ["H", "2c", 0.5576, 0.174, 0.6465], ["H", "2c", 0.5702, 0.3273, 0.7092], ["H", "2c", 0.5816, 0.3208, 0.4584], ["H", "2c", 0.5952, 0.1701, 0.7727], ["H", "2c", 0.6222, 0.1743, 0.3943], ["H", "2c", 0.6349, 0.3281, 0.8364], ["Si", "2c", 0.2053, 0.1655, 0.6067], ["Si", "2c", 0.2081, 0.3348, 0.5464], ["Si", "2c", 0.2115, 0.3343, 0.6671], ["Si", "2c", 0.221, 0.1644, 0.4864], ["Si", "2c", 0.2272, 0.1655, 0.7274], ["Si", "2c", 0.2453, 0.3368, 0.4268], ["Si", "2c", 0.2529, 0.3352, 0.7871], ["Si", "2c", 0.2969, 0.1649, 0.8466], ["Si", "2c", 0.2926, 0.1654, 0.3676], ["Si", "2c", 0.5612, 0.1649, 0.9034], ["Si", "2c", 0.5583, 0.3347, 0.3217], ["Si", "2c", 0.602, 0.3352, 0.9629], ["Si", "2c", 0.6042, 0.1645, 0.2627], ["Si", "2c", 0.6238, 0.1655, 0.0226], ["Si", "2c", 0.6257, 0.3346, 0.2031], ["Si", "2c", 0.6351, 0.3343, 0.0828], ["Si", "2c", 0.6358, 0.1656, 0.143], ["O", "1a", -0.0199, 0, 0.5441], ["O", "1a", -0.0166, 0, 0.6673], ["O", "1a", 0.0262, 0, 0.4208], ["O", "1a", 0.0287, 0, 0.7904], ["O", "1a", 0.0882, 0, 0.9145], ["O", "1a", 0.1084, 0, 0.2951], ["O", "1a", 0.1451, 0, 0.041], ["O", "1a", 0.1517, 0, 0.1674], ["O", "1a", 0.2895, 0, 0.605], ["O", "1a", 0.3068, 0, 0.4863], ["O", "1a", 0.3092, 0, 0.7242], ["O", "1a", 0.3657, 0, 0.8381], ["O", "1a", 0.3609, 0, 0.3739], ["O", "1a", 0.4919, 0, 0.9118], ["O", "1a", 0.5175, 0, 0.2662], ["O", "1a", 0.5517, 0, 0.1459], ["O", "1a", 0.5417, 0, 0.0261], ["O", "1a", 0.6874, 0, 0.5842], ["O", "1a", 0.7051, 0, 0.7101], ["O", "1a", 0.7138, 0, 0.4576], ["O", "1a", 0.7695, 0, 0.8363], ["O", "1a", 0.8004, 0, 0.3311], ["O", "1a", 0.8269, 0, 0.96], ["O", "1a", 0.8546, 0, 0.2066], ["O", "1a", 0.8635, 0, 0.0833], ["O", "1b", -0.0063, 0.5, 0.4825], ["O", "1b", -0.0011, 0.5, 0.7288], ["O", "1b", 0.0644, 0.5, 0.8521], ["O", "1b", 0.053, 0.5, 0.3578], ["O", "1b", 0.1251, 0.5, 0.9777], ["O", "1b", 0.1352, 0.5, 0.231], ["O", "1b", 0.1541, 0.5, 0.1042], ["O", "1b", 0.2931, 0.5, 0.5452], ["O", "1b", 0.2948, 0.5, 0.6648], ["O", "1b", 0.3326, 0.5, 0.7823], ["O", "1b", 0.3311, 0.5, 0.429], ["O", "1b", 0.4778, 0.5, 0.3244], ["O", "1b", 0.5221, 0.5, 0.9678], ["O", "1b", 0.5408, 0.5, 0.2063], ["O", "1b", 0.5518, 0.5, 0.0857], ["O", "1b", 0.6912, 0.5, 0.6472], ["O", "1b", 0.6937, 0.5, 0.5211], ["O", "1b", 0.7293, 0.5, 0.7733], ["O", "1b", 0.744, 0.5, 0.3937], ["O", "1b", 0.7945, 0.5, 0.8985], ["O", "1b", 0.8258, 0.5, 0.2683], ["O", "1b", 0.8526, 0.5, 0.0217], ["O", "1b", 0.8644, 0.5, 0.1449], ["O", "1b", 0.977, 0.5, 0.6057], ["O", "2c", -0.0161, 0.1661, 0.6059], ["O", "2c", -0.0132, 0.3343, 0.5445], ["O", "2c", -0.0097, 0.3336, 0.6674], ["O", "2c", 0.0001, 0.1652, 0.483], ["O", "2c", 0.0062, 0.1667, 0.7288], ["O", "2c", 0.0254, 0.3359, 0.4215], ["O", "2c", 0.0326, 0.3332, 0.79], ["O", "2c", 0.0754, 0.1714, 0.3587], ["O", "2c", 0.0787, 0.1674, 0.8529], ["O", "2c", 0.0899, 0.3321, 0.9149], ["O", "2c", 0.0975, 0.3325, 0.2945], ["O", "2c", 0.1255, 0.1665, 0.978], ["O", "2c", 0.1345, 0.1687, 0.2309], ["O", "2c", 0.1462, 0.3326, 0.0413], ["O", "2c", 0.1502, 0.332, 0.1675], ["O", "2c", 0.1536, 0.1676, 0.1044], ["O", "2c", 0.2902, 0.2577, 0.5779], ["O", "2c", 0.2924, 0.2417, 0.638], ["O", "2c", 0.2978, 0.2437, 0.5179], ["O", "2c", 0.3037, 0.2595, 0.6981], ["O", "2c", 0.3158, 0.2524, 0.458], ["O", "2c", 0.325, 0.2375, 0.7582], ["O", "2c", 0.3556, 0.2689, 0.8179], ["O", "2c", 0.3488, 0.2559, 0.3986], ["O", "2c", 0.43, 0.2223, 0.8748], ["O", "2c", 0.43, 0.2303, 0.3422], ["O", "2c", 0.5008, 0.2697, 0.9319], ["O", "2c", 0.509, 0.2761, 0.2869], ["O", "2c", 0.5282, 0.2358, 0.9914], ["O", "2c", 0.535, 0.2287, 0.2291], ["O", "2c", 0.5455, 0.2625, 0.0512], ["O", "2c", 0.5486, 0.2665, 0.1703], ["O", "2c", 0.5522, 0.2365, 0.111], ["O", "2c", 0.688, 0.3323, 0.5841], ["O", "2c", 0.691, 0.1673, 0.647], ["O", "2c", 0.695, 0.168, 0.5212], ["O", "2c", 0.7036, 0.3328, 0.7098], ["O", "2c", 0.7145, 0.3312, 0.4579], ["O", "2c", 0.7287, 0.1664, 0.773], ["O", "2c", 0.7552, 0.1674, 0.3943], ["O", "2c", 0.7682, 0.3322, 0.8359], ["O", "2c", 0.7799, 0.1674, 0.8976], ["O", "2c", 0.7763, 0.3294, 0.3301], ["O", "2c", 0.8225, 0.3333, 0.9604], ["O", "2c", 0.8246, 0.1635, 0.2676], ["O", "2c", 0.845, 0.1664, 0.0217], ["O", "2c", 0.8468, 0.3349, 0.2061], ["O", "2c", 0.8571, 0.1657, 0.1446], ["O", "2c", 0.8564, 0.3339, 0.0831]], "relaxed_in": "r²SCAN+rVV10", "starting_structure": "a measured one from the Crystallography Open Database"}, "notes_on_the_results": {"notes": ["Stiffness: a strain of about 1% moves atoms by up to 0.17 Å, too far for the stresses to be taken as linear in it, so there are no reliable elastic constants. The crystal is very soft along that motion, or unstable. Atoms of the site O75 move furthest, one of them roughly along [1−20], under the strain ε₂ = +1%, ε₄ = −1.5% (x along a and y in the plane of a and b).", "A linear fit to the stresses all the same gives, in GPa, C₁₁ = 99.2, C₁₂ = 17.7, C₁₃ = 20.9, C₂₂ = 209, C₂₃ = 54.4, C₃₃ = 191, C₄₄ = 71.1, C₅₅ = 20.3, C₆₆ = 16.8, C₁₅ = 2.6, C₂₅ = 1.7, C₃₅ = 3.3, C₄₆ = −4.3 (atoms relaxed under strains of about 1%, x along a and y in the plane of a and b). Hill's mean of those gives a bulk modulus of 70.4 GPa and a shear modulus of 40.3 GPa. These numbers may be far off, and don't count as results."]}, "run_times": {"this_calculation": ["Our DFT code, r²SCAN+rVV10 relaxation in a fixed cell for the elastic constants, 8 runs (291 atoms, 12 k-points): from 10 min (6 steps) to 26 min (7 steps) on 16 vCPUs, summing to 2.2 h."]}}